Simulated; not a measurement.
{"formula": "Y3AsP2", "space_group": "P-3m1", "property": "band gap", "method": {"name": "HSE06, without phonons or spin–orbit coupling", "program": "dft", "known_error": "In our tests HSE06 closed several narrow gaps, of up to 0.3 eV, and an optical one of 0.75 eV. A zero can also be false where the real crystal has a lower symmetry."}, "structure": {"cell": {"a": 4.051, "c": 9.931}, "sites": [["Y", "1a", 0, 0, 0], ["Y", "2d", "1/3", "2/3", 0.328], ["As", "1b", 0, 0, 0.5], ["P", "2d", "1/3", "2/3", 0.8356]], "relaxed_in": "r²SCAN", "starting_structure": "a calculated one from the Open Quantum Materials Database"}, "values": {"band_gap_eV": 0.0}, "ground_state": {"method": "r²SCAN", "program": "dft", "energy_above_hull_meV_per_atom": 3, "band_gap_eV": 0.0, "magnetic_order": "none"}, "notes_on_the_results": {"notes": ["The valence and conduction bands overlap, by at least 0.45 eV."]}, "run_times": {"this_property": ["HSE06 single point (6 atoms, 144 k-points): 22 s on 16 vCPUs (AMD EPYC)."]}}